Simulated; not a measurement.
{"formula": "CaMg3Cu2", "space_group": "P6/mmm", "property": "plasma frequency and Fermi velocity", "method": {"name": "r²SCAN", "program": "The DFT code and BoltzTraP2 26.3.1", "known_error": "In our tests on 28 metals, its plasma frequencies missed the measured ones by 13% in the median and were mostly too high, most of all in the magnets Fe and FeSn, at 1.7 and 2.6 times the measured."}, "notes": ["BoltzTraP2 interpolated the bands from 2250 irreducible k-points. The sums over the Fermi surface are at 300 K, without spin–orbit coupling. The plasma frequency is Drude's, unscreened. All electrons are taken to have one mean free path λ, which isn't calculated. Correlations that make electrons heavier are left out."], "structure": {"cell": {"a": 9.839, "c": 4.425}, "sites": [["Ca", "1a", 0, 0, 0], ["Ca", "2d", "1/3", "2/3", 0.5], ["Mg", "3f", 0.5, 0, 0], ["Mg", "6k", 0.2977, 0, 0.5], ["Cu", "6l", 0.1794, 0.3588, 0]], "relaxed_in": "r²SCAN", "starting_structure": "a calculated one from the Alexandria database"}, "values": {"plasma_frequency_eV": 5.18, "rms_fermi_velocity_1e5_m_per_s": 6.96, "resistivity_times_mean_free_path_1e-16_ohm_m2": 13.9, "lowest_plasma_frequency_eV": 4.27, "highest_plasma_frequency_eV": 6.62, "resistivity_times_mean_free_path_along_best_axis_1e-16_ohm_m2": 8.95, "resistivity_times_mean_free_path_along_worst_axis_1e-16_ohm_m2": 19.1}, "ground_state": {"method": "r²SCAN", "program": "dft", "energy_above_hull_meV_per_atom": 59, "magnetic_order": "none"}, "notes_on_the_results": {"notes": ["The plasma frequency is 4.27 eV in the ab plane and 6.62 along c, with a root mean square of 5.18. On their own k-mesh, these sums have 0.44 states per eV and atom at the Fermi level.", "The resistivity times λ is 19.1 × 10⁻¹⁶ Ω m² in the ab plane and 8.95 along c, with a harmonic mean of 13.9."]}, "run_times": {"this_property": ["r²SCAN single point with band energies, 13 runs (18 atoms, 144 k-points): from 12 s (bands at 30 k-points) to 58 s (bands at 840 k-points) on 16 vCPUs, summing to 7.5 min.", "BoltzTraP2, band interpolation and Boltzmann transport, 6 runs (18 atoms): from 7 s (11 bands, 30 irreducible k-points) to 73 s (12 bands, 2,250 irreducible k-points) on 4 vCPUs (AMD EPYC), summing to 2.2 min.", "Together these used 2.2 vCPU-hours."]}}